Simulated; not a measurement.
{"material": "amorphous SiO₂/largely crystalline HfO₂ with an oxide layer of 75% Gd and 25% Ge", "family": "dipole layers between amorphous silica and largely crystalline hafnia", "design": {"dopant": "Ge", "codopant": "Gd", "share": 75}, "added_cations_1e14_per_cm2": {"Gd": 5.44, "Ge": 1.81}, "method": "Learned potentials made this structure. NEP89 quenched the two films, and PET-MAD relaxed them, and then, with every mass set to 25 u, melted the middle of the stack at 5000 K, held it at 3200 K for 4.5 ps, cooled it to 1400 K in 9 ps and then to 100 K, and relaxed it. r²SCAN in VASP at 420 eV (PAW, Γ point, dipole correction) then relaxed it for up to 12 steps, towards 0.12 eV/Å. Atoms tagged 0 stayed where the potentials put them, and those tagged 2 moved as one body. A threshold shift is the vacuum step of a blank, which is the same stack with a layer of HfO₂, less this stack's. The learned potential is poor for open 4f shells, so it melted Y in place of Gd, and only the DFT relaxation tells the two apart. There Gd is trivalent, with its 4f electrons held in the core, so their levels are left out of the gap. Our DFT code has no PAW file of Eu, Gd or Yb with 4f in the core, so VASP calculated these cells. The undoped ones are our DFT code's.", "check_against_measurements": "This method missed its check: for six elements, differences between mean shifts were 0.32 V off, where 0.25 was allowed and predicting no change gives 0.44. That supports a large change's direction, and not its size. The other quantities are unchecked. Measured with Gd alone, in other stacks: about −0.35 V from a cap of unknown dose, though +0.11 V without the gate's silicon overlayer (Caraveo-Frescas et al., Applied Physics Letters, 2012). No measured shift was compared for Ge.", "limits": "There is no silicon channel, gate metal or fixed charge, and the layer was put at the interface by hand. The potentials have no explicit long-range electrostatics. PET-MAD's energies favour large dipoles more than r²SCAN's do, so it probably exaggerates differences between layers. The slab's free faces can set its gap. The melt's height is fixed by an assumed volume for each oxide, which the added thickness mostly repeats.", "note": "This is one small glass. Its step scatters from glass to glass by 0.6 to 1.2 V, depending on the layer, so only the mean of many is a prediction. A state's shares are of its weight inside VASP's PAW spheres, and another division would give other shares.", "zero_of_the_shifts": "The blank only adds HfO₂ to HfO₂, which should shift nothing, yet its vacuum step lies 0.26 ± 0.05 V from that of the stack with no layer, for an unknown cause. So the zero of these shifts is unsure by about that much, and those from the blank were mostly more negative than the measured ones.", "threshold_shift_of_all_cells_V": {"mean": -0.382, "standard_error": 0.074, "cells": 127, "mean_from_the_stack_with_no_layer": -0.122}, "r2SCAN": {"vacuum_step_hafnia_less_silica_eV": -1.356, "slab_gap_eV": 3.637, "highest_filled_state_shares": {"O": 0.95, "Si": 0.0, "Hf": 0.0, "Gd": 0.04, "Ge": 0.0}, "lowest_empty_state_shares": {"O": 0.48, "Si": 0.08, "Hf": 0.04, "Gd": 0.12, "Ge": 0.28}, "threshold_shift_V": 0.358, "largest_force_left_eV_per_angstrom": 0.097, "dopants": {"Gd": {"effective_coordination_number": 4.57, "oxygen_bond_angstrom": 2.232, "share_of_its_oxygens_on_Si": 0.48, "share_of_its_oxygens_on_Hf": 0.43}, "Ge": {"effective_coordination_number": 3.94, "oxygen_bond_angstrom": 1.753, "share_of_its_oxygens_on_Si": 0.75, "share_of_its_oxygens_on_Hf": 0.12}}, "Si_O_Si_bridges": 39, "oxygens_on_one_Si": 18, "O_O_bonds": 0}, "structure_from_the_learned_potentials": {"cell_angstrom": [10.5, 10.5, 30.0], "elements": "O O Si Si Si Si O Si O O O Si O O O O O O O O Si Si Si Si O O O O O O O Si O O O O O O Si O Si O O O Si Si Si Si O O Si Si Si O O O Si O O O O O O Si Si Si O O O O O O Hf O O O Hf O Hf O O Hf Hf O Hf O O O O Hf O Hf Hf O O O O O O O O O O O O O O O O Hf O O Hf Hf O Hf O O O O Hf Hf Hf O Hf Hf Hf Hf O O O O O O Hf O O O O Hf Hf O O Hf Gd O O Gd O O Gd Gd O Gd O O O Ge O Gd O O O O Ge", "tags": "010000111110011101010010010000100010011011011011111011111011000100110000112111222221222122211122112221212111111212222112121212211211222112112121111111111111111111111", "positions_angstrom": [[1.488, 1.186, 7.277], [4.246, 1.391, 10.474], [5.208, 3.607, 6.621], [2.001, 6.512, 8.842], [0.108, 1.765, 7.972], [2.524, 10.424, 7.051], [8.223, 3.068, 11.934], [6.108, 3.116, 15.078], [1.977, 3.89, 14.023], [4.074, 2.761, 12.514], [6.048, 1.794, 14.182], [10.142, 4.735, 8.271], [2.964, 9.984, 8.57], [7.773, 0.413, 10.838], [4.625, 9.344, 10.249], [5.168, 4.326, 14.297], [0.076, 7.246, 5.478], [5.742, 8.636, 15.27], [6.92, 10.474, 6.49], [5.522, 10.096, 12.566], [5.449, 0.636, 6.824], [6.545, 5.991, 6.763], [0.602, 4.488, 13.219], [3.738, 6.014, 6.486], [5.057, 3.62, 8.238], [6.669, 3.856, 10.258], [7.717, 6.801, 6.007], [5.443, 2.107, 6.144], [2.614, 6.814, 5.654], [1.752, 9.341, 6.119], [2.529, 6.967, 10.327], [5.653, 4.68, 9.301], [9.348, 0.839, 7.462], [1.266, 7.563, 7.846], [7.018, 8.441, 11.03], [9.539, 5.99, 7.451], [3.376, 6.123, 8.071], [4.735, 7.537, 11.985], [8.185, 4.314, 10.914], [9.103, 8.836, 6.592], [5.539, 8.889, 11.49], [0.18, 1.827, 9.614], [10.342, 3.314, 7.491], [9.659, 9.631, 16.727], [9.232, 3.603, 15.564], [9.23, 7.217, 6.407], [3.146, 2.186, 11.323], [10.023, 8.423, 15.71], [4.653, 5.422, 10.298], [9.178, 4.388, 9.57], [0.912, 2.481, 10.888], [4.172, 0.146, 9.449], [3.801, 6.427, 11.21], [0.616, 5.977, 12.716], [9.546, 8.798, 10.776], [8.19, 5.721, 11.669], [10.495, 5.842, 17.155], [7.96, 9.428, 8.687], [1.821, 1.313, 11.708], [7.618, 3.677, 15.313], [6.523, 4.466, 6.195], [3.907, 4.44, 6.058], [3.986, 0.092, 6.304], [8.164, 9.45, 10.311], [1.427, 7.761, 6.229], [8.323, 10.082, 7.26], [5.393, 3.114, 16.529], [3.332, 5.551, 12.468], [5.176, 6.732, 6.296], [1.083, 5.178, 8.882], [6.45, 5.825, 8.414], [5.37, 0.556, 8.443], [7.644, 1.461, 20.299], [3.528, 6.784, 15.012], [7.523, 4.159, 22.7], [9.147, 7.994, 20.473], [4.145, 1.647, 17.327], [2.264, 2.72, 20.441], [7.524, 7.94, 24.079], [0.528, 6.693, 22.498], [4.023, 4.164, 22.71], [5.774, 5.275, 22.983], [4.021, 7.942, 24.085], [9.432, 5.442, 20.897], [5.774, 0.031, 22.992], [0.523, 4.164, 22.709], [9.273, 1.394, 24.472], [7.357, 3.134, 19.187], [2.272, 1.398, 24.479], [4.023, 2.694, 24.103], [5.774, 1.396, 24.47], [0.402, 6.965, 20.422], [7.32, 7.07, 20.209], [2.425, 3.003, 17.424], [2.274, 9.091, 24.516], [2.273, 3.843, 24.522], [3.756, 0.208, 18.782], [9.297, 2.72, 20.781], [9.27, 3.839, 24.521], [0.526, 9.418, 22.699], [4.016, 1.445, 22.516], [7.56, 8.344, 18.544], [2.272, 6.648, 24.463], [9.536, 4.515, 16.929], [7.522, 1.441, 22.514], [8.019, 0.535, 18.651], [4.582, 2.692, 19.076], [5.752, 5.554, 20.825], [5.373, 7.88, 19.757], [0.988, 1.645, 17.005], [2.329, 3.257, 10.422], [4.011, 6.694, 22.499], [9.183, 9.44, 18.741], [0.525, 7.941, 24.084], [5.775, 9.087, 24.511], [2.273, 0.037, 22.997], [7.523, 9.414, 22.693], [1.178, 8.398, 15.519], [3.167, 8.251, 17.524], [4.022, 9.418, 22.7], [2.213, 9.344, 19.056], [0.523, 2.694, 24.104], [3.951, 1.387, 20.436], [9.274, 6.644, 24.451], [0.464, 1.574, 20.403], [9.273, 5.274, 22.983], [2.273, 5.281, 22.988], [3.993, 6.598, 20.402], [5.801, 0.614, 20.838], [5.776, 3.84, 24.522], [5.795, 6.374, 16.946], [2.204, 0.176, 20.842], [5.772, 6.647, 24.45], [0.525, 1.446, 22.517], [7.523, 2.692, 24.1], [2.094, 5.443, 20.82], [9.405, 0.179, 20.771], [9.272, 9.084, 24.509], [2.4, 7.951, 20.455], [9.09, 4.164, 19.37], [9.275, 0.031, 22.992], [1.523, 5.838, 16.631], [7.522, 6.687, 22.496], [2.113, 4.178, 19.095], [4.83, 10.38, 14.631], [0.791, 0.41, 18.623], [9.94, 4.348, 14.347], [5.642, 8.633, 17.541], [0.314, 5.579, 18.779], [2.632, 0.855, 16.124], [5.619, 6.594, 14.906], [5.821, 4.596, 18.338], [0.509, 8.313, 18.823], [6.587, 1.764, 11.816], [9.297, 8.265, 14.301], [3.74, 5.35, 18.822], [9.939, 2.198, 15.885], [3.588, 4.193, 13.457], [5.381, 0.288, 16.667], [9.473, 7.32, 12.327], [0.269, 2.945, 18.749], [0.27, 3.435, 11.996], [9.651, 7.064, 16.619], [7.733, 5.659, 18.913], [2.407, 7.334, 16.17]]}, "structure_after_r2SCAN": {"cell_angstrom": [10.5, 10.5, 30.0], "elements": "O O Si Si Si Si O Si O O O Si O O O O O O O O Si Si Si Si O O O O O O O Si O O O O O O Si O Si O O O Si Si Si Si O O Si Si Si O O O Si O O O O O O Si Si Si O O O O O O Hf O O O Hf O Hf O O Hf Hf O Hf O O O O Hf O Hf Hf O O O O O O O O O O O O O O O O Hf O O Hf Hf O Hf O O O O Hf Hf Hf O Hf Hf Hf Hf O O O O O O Hf O O O O Hf Hf O O Hf Gd O O Gd O O Gd Gd O Gd O O O Ge O Gd O O O O Ge", "tags": "010000111110011101010010010000100010011011011011111011111011000100110000112111222221222122211122112221212111111212222112121212211211222112112121111111111111111111111", "positions_angstrom": [[1.488, 1.186, 7.277], [4.188, 1.384, 10.48], [5.208, 3.607, 6.621], [2.001, 6.512, 8.842], [0.108, 1.765, 7.972], [2.524, 10.424, 7.051], [8.163, 3.122, 11.979], [5.851, 3.087, 15.135], [1.807, 3.898, 13.998], [3.972, 2.812, 12.489], [5.822, 1.782, 14.217], [10.142, 4.735, 8.271], [2.964, 9.984, 8.57], [7.681, 0.487, 10.776], [4.651, 9.348, 10.24], [4.953, 4.315, 14.364], [0.076, 7.246, 5.478], [5.546, 8.661, 15.326], [6.92, 10.474, 6.49], [5.472, 10.079, 12.589], [5.449, 0.636, 6.824], [6.545, 5.991, 6.763], [0.416, 4.48, 13.224], [3.738, 6.014, 6.486], [5.057, 3.62, 8.238], [6.668, 3.834, 10.228], [7.717, 6.801, 6.007], [5.443, 2.107, 6.144], [2.614, 6.814, 5.654], [1.752, 9.341, 6.119], [2.53, 6.976, 10.319], [5.653, 4.68, 9.301], [9.348, 0.839, 7.462], [1.266, 7.563, 7.846], [7.04, 8.488, 11.074], [9.539, 5.99, 7.451], [3.376, 6.123, 8.071], [4.742, 7.524, 11.968], [8.157, 4.323, 10.896], [9.103, 8.836, 6.592], [5.534, 8.893, 11.504], [0.132, 1.809, 9.612], [10.342, 3.314, 7.491], [9.328, 9.569, 16.806], [8.99, 3.546, 15.54], [9.23, 7.217, 6.407], [3.081, 2.193, 11.3], [9.697, 8.367, 15.783], [4.643, 5.39, 10.32], [9.176, 4.378, 9.57], [0.842, 2.484, 10.885], [4.172, 0.146, 9.449], [3.789, 6.422, 11.209], [0.429, 5.989, 12.778], [9.539, 8.936, 10.827], [8.1, 5.756, 11.588], [10.241, 5.766, 17.164], [7.96, 9.428, 8.687], [1.756, 1.334, 11.721], [7.364, 3.655, 15.356], [6.523, 4.466, 6.195], [3.907, 4.44, 6.058], [3.986, 0.092, 6.304], [8.147, 9.524, 10.312], [1.427, 7.761, 6.229], [8.323, 10.082, 7.26], [5.08, 3.042, 16.557], [3.263, 5.592, 12.476], [5.176, 6.732, 6.296], [1.083, 5.178, 8.882], [6.45, 5.825, 8.414], [5.37, 0.556, 8.443], [7.306, 1.35, 20.292], [3.286, 6.878, 14.994], [7.188, 3.998, 22.679], [8.828, 7.837, 20.504], [3.778, 1.593, 17.339], [1.904, 2.565, 20.479], [7.189, 7.779, 24.058], [0.194, 6.532, 22.477], [3.689, 4.004, 22.689], [5.439, 5.115, 22.962], [3.687, 7.782, 24.064], [9.148, 5.281, 20.888], [5.439, -0.129, 22.971], [0.189, 4.003, 22.688], [8.938, 1.233, 24.451], [7.031, 3.023, 19.202], [1.938, 1.238, 24.458], [3.688, 2.534, 24.082], [5.439, 1.235, 24.449], [0.085, 6.832, 20.424], [6.997, 6.944, 20.223], [2.069, 2.922, 17.429], [1.939, 8.93, 24.495], [1.939, 3.683, 24.502], [3.425, 0.12, 18.772], [8.964, 2.579, 20.762], [8.935, 3.678, 24.5], [0.192, 9.257, 22.679], [3.681, 1.285, 22.495], [7.24, 8.231, 18.612], [1.937, 6.488, 24.442], [9.297, 4.441, 16.91], [7.187, 1.28, 22.493], [7.642, 0.393, 18.667], [4.151, 2.644, 19.106], [5.413, 5.418, 20.803], [5.053, 7.775, 19.824], [0.645, 1.546, 17.021], [2.258, 3.252, 10.392], [3.677, 6.533, 22.478], [8.852, 9.326, 18.808], [0.191, 7.78, 24.063], [5.441, 8.926, 24.49], [1.939, -0.124, 22.976], [7.189, 9.253, 22.672], [0.846, 8.37, 15.555], [2.832, 8.193, 17.554], [3.687, 9.257, 22.679], [1.874, 9.246, 19.079], [0.189, 2.533, 24.083], [3.606, 1.268, 20.432], [8.94, 6.483, 24.43], [0.131, 1.452, 20.404], [8.939, 5.114, 22.962], [1.938, 5.12, 22.967], [3.659, 6.494, 20.404], [5.46, 0.516, 20.822], [5.442, 3.68, 24.501], [5.477, 6.374, 16.998], [1.887, 0.03, 20.845], [5.437, 6.486, 24.429], [0.19, 1.285, 22.496], [7.189, 2.531, 24.079], [1.786, 5.295, 20.837], [9.072, 0.04, 20.754], [8.938, 8.924, 24.488], [2.072, 7.811, 20.437], [8.775, 4.036, 19.365], [8.94, -0.13, 22.972], [1.246, 5.797, 16.579], [7.187, 6.527, 22.475], [1.829, 4.034, 19.137], [4.586, 10.358, 14.611], [0.486, 0.317, 18.643], [9.73, 4.263, 14.322], [5.323, 8.662, 17.614], [0.056, 5.473, 18.776], [2.286, 0.781, 16.158], [5.427, 6.616, 14.938], [5.484, 4.537, 18.361], [0.176, 8.226, 18.877], [6.508, 1.812, 11.857], [8.949, 8.2, 14.383], [3.378, 5.284, 18.819], [9.643, 2.116, 15.86], [3.42, 4.211, 13.453], [5.045, 0.292, 16.673], [9.302, 7.394, 12.348], [-0.048, 2.838, 18.77], [0.174, 3.455, 11.955], [9.371, 7.003, 16.7], [7.445, 5.552, 18.932], [2.114, 7.314, 16.156]]}, "run_times": ["melt and quench of 2 cells with the learned potential PET-MAD, 64 runs (165 atoms): 3,140 to 6,475 s each on 4 vCPUs (AMD EPYC, Intel Xeon).", "r²SCAN relaxation in VASP, 128 runs (165 atoms): 1,196 to 7,557 s each on 16 vCPUs (AMD EPYC, Intel Xeon).", "HSE06 single point in VASP, 4 runs (165 atoms): 1,632 to 2,377 s each on 16 vCPUs (AMD EPYC)."]}